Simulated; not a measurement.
{"series": "CH3C(C)CHC(CH3)CH2O*, on the clean faces of conductors", "what_changes": "the face", "about": "These values are gathered from the members' own records, and the series may have further members that aren't given here. A pair of members is compared in the methods that have both. The methods disagree on it if two put it in opposite orders, each by more than any stated margin, and it's otherwise too close to tell if one is within that margin. Signs are counted likewise. A percentage is null where the mean size is within the margin. Agreement between methods doesn't show that they're right.", "quantities": [{"quantity": "the energy of 7 CH4(g) + H2O(g) → CH3C(C)CHC(CH3)CH2O* + 10.5 H2(g), in eV", "methods_and_checks": ["Plane-wave PAW DFT. rev-vdW-DF2 made the structures and vibrations, from starts that learned potentials proposed, and r²SCAN+rVV10, optB88-vdW and RPBE are single points on those structures. optB88-vdW is close kin to rev-vdW-DF2, so their agreement shows little, and RPBE has no dispersion, so it binds large fragments too weakly. A star marks what is adsorbed. Each fragment is alone in its cell on a clean face, where a film that grows is crowded and rough. Energies are electronic, with no zero-point energy unless they say so. Against 9 binding energies of H, O and small molecules on Ru, Rh and Ir, derived from measurements, the mean absolute error was 0.33 eV (29% of the mean size) in rev-vdW-DF2, 0.49 (43%) in r²SCAN+rVV10, 0.33 (29%) in optB88-vdW and 0.29 (25%) in RPBE. In rev-vdW-DF2, all of them were too strong. RPBE's error is mostly that of NH₃ and two alkanes, which it binds too weakly or not at all. In rev-vdW-DF2, 7 differences between them of over 0.2 eV (0.61 on average) were 25% off, and 100% had the right sign. So rev-vdW-DF2 missed our pass mark (0.2 eV and 25%, with differences under 50% off and 85% right in sign). Trends between faces are barely tested. No measured case had a halogen, a precursor or a large ligand, or was on Mo or a compound."], "members": [{"member": "Ru(0001)", "rev-vdW-DF2": 4.76, "r²SCAN+rVV10": 5.28, "optB88-vdW": 4.82, "RPBE": 7.89}, {"member": "Ru(10-11)", "rev-vdW-DF2": 4.48, "r²SCAN+rVV10": 4.98, "optB88-vdW": 4.56, "RPBE": 7.63}], "agreement": {"margin": 0.05, "all methods but RPBE": {"on_each_member's_sign": {"agree": 2, "disagree": 0}, "on_each_pair's_order": {"agree": 1, "disagree": 0}}, "all methods": {"on_each_member's_sign": {"agree": 2, "disagree": 0}, "on_each_pair's_order": {"agree": 1, "disagree": 0}}, "r²SCAN+rVV10 against rev-vdW-DF2": {"on_each_member's_sign": {"agree": 2, "disagree": 0}, "on_each_pair's_order": {"agree": 1, "disagree": 0}, "mean_difference": 0.51, "mean_absolute_difference_as_percent_of_the_mean_size": 11.0, "mean_absolute_difference_in_changes_between_members_as_percent_of_their_mean_size": 7.1}, "optB88-vdW against rev-vdW-DF2": {"on_each_member's_sign": {"agree": 2, "disagree": 0}, "on_each_pair's_order": {"agree": 1, "disagree": 0}, "mean_difference": 0.07, "mean_absolute_difference_as_percent_of_the_mean_size": 1.5, "mean_absolute_difference_in_changes_between_members_as_percent_of_their_mean_size": 7.1}, "RPBE against rev-vdW-DF2": {"on_each_member's_sign": {"agree": 2, "disagree": 0}, "on_each_pair's_order": {"agree": 1, "disagree": 0}, "mean_difference": 3.14, "mean_absolute_difference_as_percent_of_the_mean_size": 68.0, "mean_absolute_difference_in_changes_between_members_as_percent_of_their_mean_size": 7.1}}}]}